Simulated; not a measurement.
{"formula": "Ti2FeRu2Rh3B2", "space_group": "Pbam", "property": "plasma frequency and Fermi velocity", "method": {"name": "r²SCAN", "program": "The DFT code and BoltzTraP2 26.3.1", "known_error": "In our tests on 28 metals, its plasma frequencies missed the measured ones by 13% in the median and were mostly too high, most of all in the magnets Fe and FeSn, at 1.7 and 2.6 times the measured."}, "notes": ["BoltzTraP2 interpolated the bands from 368 irreducible k-points. The sums over the Fermi surface are at 300 K, without spin–orbit coupling. The plasma frequency is Drude's, unscreened. All electrons are taken to have one mean free path λ, which isn't calculated. Correlations that make electrons heavier are left out.", "These are the figures of the magnetic order that is given, and can change much with that order.", "The remaining notes are on the crystal's structure and ground state.", "r²SCAN puts the magnetic metals Cr, Fe and Co too low in energy beside many of their compounds, so one that has been made can seem unstable, most of all where that element is among its competing phases.", "r²SCAN can give a metal moments that are too large, or that the real one lacks, and can choose the wrong order."], "caution": "The crystal's structure or ground state is in some doubt; see the notes after the results.", "values": {"plasma_frequency_eV": 2.23, "rms_fermi_velocity_1e5_m_per_s": 2.88, "resistivity_times_mean_free_path_1e-16_ohm_m2": 31.0, "lowest_plasma_frequency_eV": 1.44, "highest_plasma_frequency_eV": 3.22, "resistivity_times_mean_free_path_along_best_axis_1e-16_ohm_m2": 16.1, "resistivity_times_mean_free_path_along_worst_axis_1e-16_ohm_m2": 63.7, "spin_polarisation_of_current_percent": 14}, "structure": {"cell": {"a": 9.045, "b": 9.213, "c": 2.992}, "sites": [["Ti", "4g", 0.1771, 0.3211, 0], ["Fe", "2a", 0, 0, 0], ["Ru", "4h", 0.0718, 0.7856, 0.5], ["Rh", "2d", 0, 0.5, 0.5], ["Rh", "4h", 0.2145, 0.0709, 0.5], ["B", "4g", 0.1229, 0.6287, 0]], "relaxed_in": "r²SCAN", "starting_structure": "a calculated one from the Materials Project"}, "ground_state": {"method": "r²SCAN", "program": "dft", "energy_above_hull_meV_per_atom": 20, "magnetic_order": "ferromagnetic", "kind_of_order_is_decided_in_this_method": false}, "notes_on_the_results": {"notes": ["The plasma frequency is 3.22 eV along c, 1.59 along a and 1.44 along b, with a root mean square of 2.23.", "The resistivity times λ is 16.1 × 10⁻¹⁶ Ω m² along c, 53.3 along a and 63.7 along b, with a harmonic mean of 31.0.", "The mean plasma frequency is 1.68 eV for the majority spin and 1.47 eV for the minority spin, which add in squares. In these sums the two spins have 0.20 and 0.09 states per eV and atom, with root-mean-square velocities of 2.61 and 3.39 × 10⁵ m/s. With one relaxation time, the current's spin polarisation is 14%, in favour of the majority spin.", "The remaining notes are on the crystal's structure and ground state.", "The magnetic order is undecided, since the lowest states are too close to rank with confidence."]}, "run_times": {"this_property": ["r²SCAN single point with band energies, 6 runs (20 atoms, 352 k-points, spin-polarised): from 64 s (bands at 65 k-points) to 5.1 min (bands at 320 k-points) on 16 vCPUs, summing to 14 min.", "BoltzTraP2, band interpolation and Boltzmann transport, 3 runs (20 atoms, 21 bands): from 3 s (65 irreducible k-points) to 5 s (368 irreducible k-points) on 4 vCPUs (AMD EPYC), summing to 11 s.", "Together these used 3.9 vCPU-hours."]}}